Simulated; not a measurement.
{"material": "amorphous Al₂Zn₂O₅ on monolayer MoS₂", "family": "amorphous insulators on monolayer channels", "design": {"channel": "MoS2", "host": "Zn", "guest": "Al", "share": 0.5, "nitrogen": 0}, "what": "one periodic stack of amorphous Al₂Zn₂O₅ and monolayer MoS₂, with two interfaces", "formula": "Al32Mo12Zn32H8O84S24", "method": "A stack is periodic, with one perfect trigonal prismatic sheet of 12 formula units between the two faces of a film of the insulator. The film was melted and quenched alone by the learned potential PET-MAD, with every mass set to 25 u, and four hydrogens on each face, which extra anions balance (two H₂O in an oxide). Restraints kept it within 21 Å, the anions apart, and each hydrogen on an anion near its face. That potential, with D3's dispersion, laid the sheet on the film and set the stack's height. Then r²SCAN+rVV10 relaxed its atoms for up to about eight steps at Γ, and r²SCAN at one other k-point lined up the sheet and the film's middle by the potentials at their atoms. The insulator's edges are medians over 6 cells of the glass alone, which PET-MAD quenched and r²SCAN relaxed. They are from PBE0 with 1/ε∞ of exact exchange, in one snapshot of PET-MAD's zero-point and 300 K vibrations. The sheet is cut from the 2H crystal, as r²SCAN+rVV10 relaxes that. Its edges are the free sheet's in HSE06, each moved as spin–orbit coupling moves r²SCAN's. The code is our DFT code, but for the crystal, the spin–orbit shifts and the glass's ε∞, which are VASP's.", "check_against_measurements": {"summary": "This method failed its check, against 20 barriers for holes by photoemission on MoS₂ and WS₂ of one or more layers. A change of insulator was 1.31 eV off (root mean square), where 0.5 was allowed and predicting no change gives 1.28. The values were 1.0 eV off, and the worst, one each of TiO₂ and ZnO, 2.5 eV. Three changes of channel on silica were 0.95 eV off, against 0.57. Six conduction edges by internal photoemission were from 0.4 eV too low to 1.4 eV too high. These figures are from before hydrogen was tethered to the anions in the melt. The channel's gap, which the barrier for electrons subtracts, is unchecked, as are the density, the permittivity and the bonds.", "properties": {}}, "caveats": ["The barriers rest on the dipoles of the film's faces, which the potential and the assumed amount of hydrogen set, and the standard errors leave that out. The potential feels no long-range field, and nothing keeps a film unpolarised. So a stack's barriers are for the film's middle, between faces whose own can differ by 2 eV. An insulator that is grown on a sheet may meet it quite differently, and its screening of the sheet's gap isn't included.", "A stack has a gap if r²SCAN gives it over 0.3 eV at its one k-point. The others are averaged in, and the mean is unsound if they are the majority.", "By our own rule, a cell is partly crystallised if its cations' strongest Bragg peak is over half a perfect crystal's. Glassy ones have 0.15 to 0.4 of it, and some lie between.", "The hybrid's gaps of these glasses can miss those of real films by about 2 eV either way. Silica's is 9.9 eV against a measured 8.9 (Afanas'ev and Stesmans, 2000).", "The quick quench leaves defects in some films, such as molecules of water, or silicon with under four anions."], "against_photoemission": "This very pair wasn't compared. In the check's Al₂O₃ on monolayer MoS₂, the insulator's conduction edge over the channel's valence edge is 0.31 eV above one group's measured value, and the barrier for holes is 0.61 eV below one group's measured value. In the check's Al₂O₃ on multilayer MoS₂, the barrier for holes is within 0.1 eV of the median of 2 series of measurements (whose values span 0.0 eV). In the check's Al₀.₅₇Hf₀.₄₃O₁.₇₂ on multilayer MoS₂, the barrier for holes is 0.18 eV below one group's measured value. In the check's Al₀.₇₁Hf₀.₂₉O₁.₆₅ on multilayer MoS₂, the barrier for holes is 0.25 eV below one group's measured value. In the check's ZnO on multilayer MoS₂, the barrier for holes is 2.50 eV below one group's measured value. This design may miss by another amount.", "this_stack": {"electron_barrier_ev": 1.632, "hole_barrier_ev": 1.577, "r2scan_gap_at_one_k_point_ev": 1.568}, "mean_of_all_stacks": {"electron_barrier_ev": 1.487, "hole_barrier_ev": 1.724, "percent_with_a_gap": 100.0}, "partly_crystallised": false, "strongest_bragg_peak_of_the_cations": 0.257, "closest_pair_across_without_hydrogen": {"atoms": "S–O", "angstrom": 2.93}, "hydrogens_on_no_anion": 0, "oxygens_with_two_or_more_hydrogens": 1, "quench_ps": 15.3, "structure_from_learned_potential": {"lattice_angstrom": [[11.0, 0.0, 0.0], [-5.5, 9.526, 0.0], [0.0, 0.0, 27.75]], "sites_fractional": [["Mo", 0.1773, 0.6629, 0.061], ["S", 0.8443, 0.3301, 0.005], ["S", 0.8435, 0.33, 0.117], ["Mo", 0.3459, 0.9956, 0.0605], ["S", 0.0106, 0.6626, 0.0049], ["S", 0.0107, 0.6626, 0.1172], ["Mo", 0.1777, 0.163, 0.0611], ["S", 0.8439, 0.8298, 0.0067], ["S", 0.8446, 0.83, 0.1172], ["Mo", 0.3442, 0.4963, 0.0612], ["S", 0.0102, 0.163, 0.0052], ["S", 0.01, 0.1636, 0.1169], ["Mo", 0.5103, 0.8289, 0.0609], ["S", 0.1775, 0.4963, 0.0051], ["S", 0.1776, 0.4971, 0.1172], ["Mo", 0.5114, 0.3296, 0.061], ["S", 0.1778, 0.9957, 0.0058], ["S", 0.1788, 0.9942, 0.1159], ["Mo", 0.6764, 0.6615, 0.0616], ["S", 0.3446, 0.3298, 0.005], ["S", 0.3449, 0.3302, 0.1171], ["Mo", 0.843, 0.9967, 0.0614], ["S", 0.5108, 0.6623, 0.0051], ["S", 0.5099, 0.6628, 0.1174], ["Mo", 0.6772, 0.1628, 0.0609], ["S", 0.3441, 0.8285, 0.0045], ["S", 0.3442, 0.8296, 0.117], ["Mo", 0.8439, 0.4965, 0.0611], ["S", 0.5121, 0.1635, 0.0049], ["S", 0.5107, 0.1629, 0.117], ["Mo", 0.0108, 0.8279, 0.0612], ["S", 0.6777, 0.4967, 0.0052], ["S", 0.6774, 0.4955, 0.1175], ["Mo", 0.0106, 0.3303, 0.0612], ["S", 0.677, 0.996, 0.0048], ["S", 0.676, 0.9961, 0.1171], ["O", 0.5152, 0.0995, 0.3974], ["Al", 0.0111, 0.6731, 0.8063], ["Zn", 0.0634, 0.2181, 0.8084], ["O", 0.6826, 0.2146, 0.8626], ["O", 0.3262, 0.8699, 0.305], ["Zn", 0.2058, 0.5438, 0.2533], ["O", 0.5264, 0.5637, 0.6152], ["Al", 0.5838, 0.3008, 0.8615], ["Al", 0.4184, 0.1503, 0.6544], ["O", 0.5661, 0.8487, 0.348], ["O", 0.2156, 0.8232, 0.45], ["O", 0.5038, 0.1571, 0.708], ["O", 0.3061, 0.3767, 0.3617], ["O", 0.3016, 0.5563, 0.5685], ["O", 0.5188, 0.2711, 0.5352], ["O", 0.8067, 0.1568, 0.3519], ["O", 0.2435, 0.3649, 0.6749], ["O", 0.2673, 0.141, 0.7529], ["Zn", 0.4727, 0.816, 0.5147], ["Al", 0.7509, 0.6304, 0.868], ["Zn", 0.5037, 0.8255, 0.7108], ["O", 0.3803, 0.9995, 0.7988], ["Zn", 0.8565, 0.3398, 0.3281], ["Al", 0.1632, 0.3308, 0.3213], ["O", 0.9646, 0.1151, 0.5581], ["O", 0.408, 0.6655, 0.2682], ["O", 0.7827, 0.8582, 0.5124], ["Al", 0.5154, 0.116, 0.5512], ["Al", 0.4344, 0.1532, 0.7674], ["O", 0.5151, 0.3545, 0.4085], ["Al", 0.7607, 0.766, 0.3982], ["O", 0.049, 0.2286, 0.4137], ["Al", 0.4103, 0.766, 0.3175], ["O", 0.1705, 0.1219, 0.2055], ["Al", 0.6228, 0.4018, 0.2819], ["O", 0.0835, 0.8536, 0.8084], ["Al", 0.5251, 0.4218, 0.5722], ["O", 0.2406, 0.1106, 0.6461], ["Al", 0.1012, 0.4627, 0.7827], ["O", 0.3149, 0.3234, 0.5701], ["Zn", 0.7686, 0.3534, 0.5938], ["O", 0.875, 0.5975, 0.7633], ["Al", 0.6021, 0.2759, 0.3801], ["O", 0.8506, 0.742, 0.3517], ["O", 0.8286, 0.6925, 0.4419], ["O", 0.4316, 0.1794, 0.8932], ["O", 0.502, 0.4681, 0.7272], ["O", 0.0591, 0.4908, 0.4292], ["Zn", 0.4124, 0.0682, 0.31], ["O", 0.9585, 0.6227, 0.6641], ["Zn", 0.4135, 0.9693, 0.4467], ["Zn", 0.2234, 0.2193, 0.412], ["Al", 0.107, 0.9824, 0.7651], ["O", 0.7396, 0.6452, 0.6813], ["O", 0.6895, 0.1392, 0.5628], ["O", 0.9631, 0.3209, 0.8169], ["Al", 0.3241, 0.476, 0.5121], ["Zn", 0.1764, 0.1781, 0.5269], ["O", 0.7943, 0.3148, 0.6643], ["Zn", 0.1046, 0.8446, 0.4033], ["O", 0.7249, 0.7226, 0.2408], ["O", 0.2149, 0.3932, 0.7869], ["Zn", 0.0626, 0.9476, 0.6492], ["O", 0.804, 0.4443, 0.2777], ["O", 0.7308, 0.1949, 0.76], ["O", 0.3656, 0.6361, 0.477], ["Al", 0.2906, 0.2863, 0.631], ["O", 0.7108, 0.4878, 0.5841], ["Al", 0.9334, 0.9411, 0.5488], ["O", 0.1513, 0.0079, 0.8933], ["O", 0.8572, 0.1914, 0.4793], ["O", 0.9297, 0.3741, 0.5612], ["Zn", 0.6403, 0.5088, 0.7762], ["O", 0.0194, 0.8757, 0.7137], ["Zn", 0.1827, 0.8582, 0.5214], ["O", 0.5881, 0.5109, 0.3199], ["O", 0.6465, 0.4639, 0.8871], ["O", 0.0462, 0.1379, 0.3241], ["Zn", 0.1838, 0.6379, 0.4738], ["O", 0.13, 0.4014, 0.5086], ["O", 0.7809, 0.3956, 0.3831], ["Al", 0.0202, 0.3291, 0.4565], ["Zn", 0.9845, 0.9241, 0.8555], ["Al", 0.7815, 0.1888, 0.8169], ["Zn", 0.3044, 0.9852, 0.8661], ["O", 0.1312, 0.6657, 0.5383], ["O", 0.4047, 0.9682, 0.5176], ["Zn", 0.6316, 0.02, 0.3779], ["Al", 0.5697, 0.5109, 0.6698], ["O", 0.215, 0.3739, 0.261], ["Al", 0.8978, 0.6895, 0.71], ["Al", 0.8692, 0.2015, 0.5426], ["Zn", 0.4833, 0.341, 0.4763], ["O", 0.2906, 0.309, 0.475], ["Zn", 0.3256, 0.2861, 0.2441], ["Zn", 0.3119, 0.3403, 0.7427], ["O", 0.0677, 0.8792, 0.2875], ["Al", 0.6769, 0.1694, 0.7028], ["O", 0.0021, 0.0342, 0.7987], ["Al", 0.4402, 0.66, 0.607], ["O", 0.1001, 0.9781, 0.5246], ["O", 0.575, 0.2476, 0.3162], ["Zn", 0.5741, 0.005, 0.8716], ["Al", 0.2172, 0.5092, 0.6749], ["Zn", 0.4621, 0.7251, 0.4135], ["O", 0.9148, 0.6203, 0.8622], ["O", 0.4835, 0.7759, 0.7751], ["Zn", 0.8357, 0.6563, 0.615], ["O", 0.065, 0.4174, 0.3315], ["Al", 0.1251, 0.5594, 0.3722], ["O", 0.5418, 0.3107, 0.8001], ["O", 0.0817, 0.4766, 0.7191], ["O", 0.5639, 0.9077, 0.4516], ["O", 0.3888, 0.8687, 0.8793], ["O", 0.3794, 0.668, 0.6668], ["O", 0.5335, 0.8219, 0.5792], ["Al", 0.4896, 0.476, 0.3726], ["Al", 0.9248, 0.1084, 0.3729], ["O", 0.1663, 0.0304, 0.3831], ["O", 0.9257, 0.8518, 0.6027], ["O", 0.8242, 0.7981, 0.8959], ["O", 0.3056, 0.6562, 0.3662], ["O", 0.8259, 0.9479, 0.404], ["O", 0.5779, 0.6378, 0.4049], ["Zn", 0.3493, 0.8037, 0.8112], ["Zn", 0.7652, 0.9871, 0.4674], ["Zn", 0.6559, 0.8275, 0.8084], ["O", 0.7309, 0.0119, 0.8362], ["Zn", 0.5253, 0.5847, 0.261], ["O", 0.5213, 0.5163, 0.5169], ["Al", 0.1382, 0.7637, 0.2971], ["Al", 0.1377, 0.0418, 0.3211], ["O", 0.0677, 0.6831, 0.3567], ["O", 0.0978, 0.4926, 0.6299], ["Al", 0.9631, 0.4678, 0.6716], ["O", 0.631, 0.9995, 0.6807], ["O", 0.6984, 0.6779, 0.815], ["O", 0.4782, 0.3319, 0.64], ["O", 0.0977, 0.6304, 0.2568], ["O", 0.4631, 0.0692, 0.6114], ["O", 0.5207, 0.4081, 0.234], ["Zn", 0.5989, 0.9888, 0.6142], ["O", 0.1446, 0.6303, 0.804], ["Zn", 0.856, 0.5879, 0.388], ["Zn", 0.6965, 0.6642, 0.4925], ["O", 0.2944, 0.1426, 0.2914], ["Zn", 0.8617, 0.768, 0.2865], ["Al", 0.1138, 0.5082, 0.5639], ["H", 0.7486, 0.731, 0.2071], ["H", 0.1326, 0.0347, 0.2233], ["H", 0.0947, 0.1291, 0.1908], ["H", 0.8897, 0.5095, 0.2605], ["H", 0.145, 0.9975, 0.9279], ["H", 0.8985, 0.5344, 0.8772], ["H", 0.3729, 0.2115, 0.9072], ["H", 0.8436, 0.814, 0.9301]]}, "structure_after_r2scan": {"lattice_angstrom": [[11.0, 0.0, 0.0], [-5.5, 9.526, 0.0], [0.0, 0.0, 27.75]], "sites_fractional": [["Mo", 0.1872, 0.6391, 0.071], ["S", 0.8533, 0.3057, 0.0142], ["S", 0.8536, 0.3057, 0.1269], ["Mo", 0.3548, 0.9715, 0.0704], ["S", 0.0207, 0.6383, 0.0143], ["S", 0.02, 0.6386, 0.1272], ["Mo", 0.1866, 0.1382, 0.0705], ["S", 0.8532, 0.8045, 0.0149], ["S", 0.8541, 0.8058, 0.1268], ["Mo", 0.3534, 0.4717, 0.0712], ["S", 0.0199, 0.139, 0.0141], ["S", 0.0191, 0.1396, 0.1259], ["Mo", 0.5201, 0.8048, 0.071], ["S", 0.1878, 0.473, 0.0147], ["S", 0.1864, 0.4722, 0.1276], ["Mo", 0.5204, 0.3051, 0.0708], ["S", 0.1876, 0.9714, 0.0144], ["S", 0.1881, 0.9708, 0.1262], ["Mo", 0.6861, 0.6374, 0.071], ["S", 0.3536, 0.3053, 0.0145], ["S", 0.3527, 0.304, 0.127], ["Mo", 0.8529, 0.9723, 0.0704], ["S", 0.5198, 0.6378, 0.0148], ["S", 0.5201, 0.6381, 0.1277], ["Mo", 0.687, 0.1387, 0.0706], ["S", 0.3541, 0.8045, 0.0143], ["S", 0.354, 0.8056, 0.1274], ["Mo", 0.8534, 0.4722, 0.0706], ["S", 0.521, 0.139, 0.0142], ["S", 0.5205, 0.1385, 0.127], ["Mo", 0.0208, 0.8045, 0.0706], ["S", 0.6865, 0.4717, 0.0144], ["S", 0.687, 0.4713, 0.1272], ["Mo", 0.0201, 0.3062, 0.0704], ["S", 0.6858, 0.9714, 0.0143], ["S", 0.687, 0.9722, 0.127], ["O", 0.5043, 0.0945, 0.3882], ["Al", 0.0045, 0.6839, 0.8046], ["Zn", 0.0538, 0.2274, 0.8071], ["O", 0.673, 0.2259, 0.8586], ["O", 0.3403, 0.8722, 0.2973], ["Zn", 0.2142, 0.5408, 0.2485], ["O", 0.518, 0.5727, 0.613], ["Al", 0.574, 0.3116, 0.8598], ["Al", 0.413, 0.1587, 0.6513], ["O", 0.5764, 0.8536, 0.3419], ["O", 0.2048, 0.827, 0.4437], ["O", 0.4965, 0.1661, 0.7056], ["O", 0.3133, 0.3785, 0.3571], ["O", 0.295, 0.564, 0.5648], ["O", 0.5153, 0.2808, 0.5329], ["O", 0.8108, 0.1569, 0.3496], ["O", 0.2353, 0.3739, 0.6721], ["O", 0.2604, 0.148, 0.7527], ["Zn", 0.4682, 0.8278, 0.5099], ["Al", 0.7427, 0.6399, 0.8669], ["Zn", 0.4972, 0.8359, 0.7072], ["O", 0.3884, 0.0151, 0.7987], ["Zn", 0.8623, 0.3425, 0.3265], ["Al", 0.1682, 0.33, 0.3174], ["O", 0.9613, 0.127, 0.5554], ["O", 0.4173, 0.6628, 0.2631], ["O", 0.7795, 0.8699, 0.511], ["Al", 0.5089, 0.123, 0.5471], ["Al", 0.4297, 0.1643, 0.7654], ["O", 0.5212, 0.359, 0.4058], ["Al", 0.7692, 0.7646, 0.4037], ["O", 0.0514, 0.2328, 0.4101], ["Al", 0.4207, 0.7669, 0.312], ["O", 0.149, 0.1012, 0.2123], ["Al", 0.6369, 0.4078, 0.2786], ["O", 0.0841, 0.866, 0.8085], ["Al", 0.5151, 0.428, 0.5705], ["O", 0.2349, 0.1191, 0.6449], ["Al", 0.0912, 0.4705, 0.7792], ["O", 0.308, 0.3286, 0.5681], ["Zn", 0.7622, 0.3663, 0.5876], ["O", 0.8676, 0.6112, 0.7622], ["Al", 0.6023, 0.2759, 0.3762], ["O", 0.8805, 0.7419, 0.3637], ["O", 0.814, 0.679, 0.4507], ["O", 0.4213, 0.1865, 0.8909], ["O", 0.4931, 0.4764, 0.725], ["O", 0.0592, 0.4974, 0.4227], ["Zn", 0.424, 0.0681, 0.3112], ["O", 0.9513, 0.6343, 0.662], ["Zn", 0.4029, 0.9713, 0.44], ["Zn", 0.2259, 0.2218, 0.4089], ["Al", 0.0991, 0.9914, 0.7648], ["O", 0.7313, 0.6551, 0.6793], ["O", 0.6837, 0.1471, 0.5583], ["O", 0.9557, 0.3316, 0.815], ["Al", 0.32, 0.4865, 0.5082], ["Zn", 0.1751, 0.1875, 0.5231], ["O", 0.7857, 0.3259, 0.6591], ["Zn", 0.0911, 0.8334, 0.3925], ["O", 0.7438, 0.7081, 0.2466], ["O", 0.204, 0.4, 0.7834], ["Zn", 0.056, 0.9577, 0.6483], ["O", 0.8195, 0.4538, 0.2756], ["O", 0.732, 0.2158, 0.7554], ["O", 0.3654, 0.6468, 0.4727], ["Al", 0.2822, 0.2935, 0.6289], ["O", 0.705, 0.5028, 0.5793], ["Al", 0.9312, 0.9539, 0.5471], ["O", 0.142, 0.0062, 0.8972], ["O", 0.8561, 0.2, 0.4751], ["O", 0.9239, 0.3845, 0.5561], ["Zn", 0.6306, 0.5205, 0.7745], ["O", 0.011, 0.8858, 0.7133], ["Zn", 0.1733, 0.8648, 0.5149], ["O", 0.604, 0.5168, 0.3179], ["O", 0.6373, 0.4739, 0.8865], ["O", 0.0509, 0.1373, 0.3211], ["Zn", 0.1816, 0.6458, 0.4683], ["O", 0.1271, 0.4109, 0.5037], ["O", 0.782, 0.3879, 0.3837], ["Al", 0.0198, 0.3353, 0.4514], ["Zn", 0.9797, 0.9327, 0.8568], ["Al", 0.7738, 0.2021, 0.813], ["Zn", 0.2917, 0.9886, 0.8641], ["O", 0.1273, 0.6743, 0.5325], ["O", 0.4004, 0.9782, 0.5112], ["Zn", 0.6336, 0.0201, 0.3748], ["Al", 0.5611, 0.521, 0.6678], ["O", 0.2186, 0.3677, 0.2565], ["Al", 0.8896, 0.6997, 0.7081], ["Al", 0.8648, 0.2113, 0.5387], ["Zn", 0.4839, 0.3525, 0.4735], ["O", 0.2903, 0.3175, 0.4713], ["Zn", 0.3333, 0.2808, 0.2433], ["Zn", 0.3027, 0.3468, 0.7402], ["O", 0.0741, 0.8792, 0.2859], ["Al", 0.6711, 0.1819, 0.6989], ["O", 0.9974, 0.043, 0.8004], ["Al", 0.4325, 0.6695, 0.6034], ["O", 0.0957, 0.9874, 0.5224], ["O", 0.5891, 0.2538, 0.3123], ["Zn", 0.5542, 0.0164, 0.8613], ["Al", 0.2084, 0.5183, 0.6713], ["Zn", 0.4689, 0.7307, 0.4092], ["O", 0.9069, 0.63, 0.8604], ["O", 0.4742, 0.7832, 0.7714], ["Zn", 0.8272, 0.6675, 0.6131], ["O", 0.0714, 0.4179, 0.3263], ["Al", 0.1346, 0.5635, 0.3658], ["O", 0.5332, 0.323, 0.7983], ["O", 0.0728, 0.4859, 0.7154], ["O", 0.5631, 0.9167, 0.4458], ["O", 0.3755, 0.8711, 0.8766], ["O", 0.3705, 0.678, 0.6631], ["O", 0.5266, 0.831, 0.5751], ["Al", 0.4967, 0.4805, 0.3689], ["Al", 0.9285, 0.1072, 0.3702], ["O", 0.1704, 0.033, 0.3811], ["O", 0.9201, 0.8636, 0.6012], ["O", 0.8168, 0.8058, 0.8969], ["O", 0.3161, 0.6555, 0.3606], ["O", 0.8317, 0.9473, 0.4031], ["O", 0.5845, 0.6425, 0.4009], ["Zn", 0.3384, 0.8067, 0.8085], ["Zn", 0.764, 0.9962, 0.4638], ["Zn", 0.647, 0.8373, 0.8055], ["O", 0.7181, 0.0228, 0.8304], ["Zn", 0.5358, 0.5854, 0.258], ["O", 0.5102, 0.522, 0.5156], ["Al", 0.1533, 0.7675, 0.2894], ["Al", 0.1463, 0.0441, 0.319], ["O", 0.0859, 0.6863, 0.3469], ["O", 0.0899, 0.5036, 0.6259], ["Al", 0.9548, 0.4779, 0.6677], ["O", 0.6252, 0.0108, 0.6775], ["O", 0.6904, 0.6889, 0.8143], ["O", 0.4725, 0.3415, 0.6374], ["O", 0.1121, 0.6347, 0.2479], ["O", 0.4572, 0.0782, 0.6076], ["O", 0.528, 0.4076, 0.2316], ["Zn", 0.5949, 0.9984, 0.6106], ["O", 0.1361, 0.6387, 0.8009], ["Zn", 0.844, 0.5667, 0.4048], ["Zn", 0.6915, 0.6725, 0.5013], ["O", 0.3068, 0.1434, 0.2918], ["Zn", 0.8689, 0.7461, 0.2969], ["Al", 0.1082, 0.5176, 0.5596], ["H", 0.7818, 0.7553, 0.2166], ["H", 0.1228, 0.0139, 0.2294], ["H", 0.0735, 0.1211, 0.2153], ["H", 0.9055, 0.5138, 0.2573], ["H", 0.1337, 0.9811, 0.9308], ["H", 0.8932, 0.5452, 0.8756], ["H", 0.3615, 0.2157, 0.9059], ["H", 0.8406, 0.8153, 0.9308]]}, "definitions": "The barrier for holes is the channel's valence edge less the insulator's, and that for electrons is the insulator's conduction edge less the channel's. By our own rule, the glass's valence edge passes over one filled level for every 20 anions, which in oxides usually puts it 0.2 to 0.7 eV under the highest, and with nitrogen can put it further. Its conduction edge passes over up to as many empty levels that are spread over fewer than ten atoms.", "run_times": ["r²SCAN and HSE06 on the channel in our DFT code, 2 runs (3 to 12 atoms): 8 to 30 s each on 16 vCPUs (AMD EPYC, Intel Xeon).", "melt, quench and vibrations of the glass with PET-MAD, 6 runs (135 atoms): 1,698 to 4,208 s each on 4 vCPUs (AMD EPYC, Intel Xeon).", "r²SCAN relaxation of the glass in our DFT code, 6 runs (135 atoms): 118 to 865 s each on 16 vCPUs (AMD EPYC, Intel Xeon).", "levels of the glass in our DFT code, once with HSE06 and twice with dielectric-dependent PBE0, 6 runs (135 atoms): 339 to 530 s each on 16 vCPUs (AMD EPYC).", "melt and quench of the film with PET-MAD, 16 runs (156 atoms): 2,722 to 3,542 s each on 4 vCPUs (AMD EPYC).", "relaxation of the sheet on the film with PET-MAD and D3, 16 runs (192 atoms): 444 to 958 s each on 4 vCPUs (AMD EPYC).", "r²SCAN+rVV10 relaxation of the stack in our DFT code, 16 runs (192 atoms): 67 to 152 s each on 16 vCPUs (AMD EPYC, Intel Xeon)."]}